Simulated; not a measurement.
{"formula": "YIn3Se4", "space_group": "R-3m", "property": "electric field gradients and quadrupole couplings", "method": {"name": "r²SCAN+rVV10", "program": "dft", "known_error": "In our tests on 74 crystals, 83 quadrupole couplings of various elements lay typically 10% from the measured ones, and within 25% four times in five, though small ones can be far off."}, "notes": ["The gradients are for atoms at rest. Vzz is the tensor's principal value of largest size. A coupling is the size of eQVzz/h, for the isotope's tabulated quadrupole moment Q (Stone, IAEA, INDC(NDS)-0833, 2021). A site's number counts its element's sites in the structure's order.", "Spin–orbit coupling is left out, which can move the gradients at and beside In. In our tests it moved some heavy elements' by next to nothing, and Bi's in Bi₂Se₃ by over half."], "caution": "The crystal's structure or ground state is in some doubt; see the notes after the results.", "structure": {"cell": {"a": 4.064, "c": 45.291}, "sites": [["Y", "3a", 0, 0, 0], ["In", "3b", 0, 0, 0.5], ["In", "6c", 0, 0, 0.2483], ["Se", "6c", 0, 0, 0.1329], ["Se", "6c", 0, 0, 0.3694]], "relaxed_in": "r²SCAN+rVV10", "starting_structure": "a calculated one from the Alexandria database"}, "values": {"sites": {"Y": {"Vzz_1e21_V_per_m2": 0.172, "asymmetry": 0.0}, "In1": {"Vzz_1e21_V_per_m2": 1.47, "asymmetry": 0.0, "Vzz_axis": "along c", "isotope": "115In", "quadrupole_coupling_size_MHz": 27.4, "highest_NQR_line_MHz": 4.57}, "In2": {"Vzz_1e21_V_per_m2": -2.72, "asymmetry": 0.0, "Vzz_axis": "along c", "isotope": "115In", "quadrupole_coupling_size_MHz": 50.8, "highest_NQR_line_MHz": 8.47}, "Se1": {"Vzz_1e21_V_per_m2": -2.08, "asymmetry": 0.0}, "Se2": {"Vzz_1e21_V_per_m2": 4.2, "asymmetry": 0.0}}}, "ground_state": {"method": "r²SCAN+rVV10", "program": "dft", "energy_above_hull_meV_per_atom": 69, "magnetic_order": "none"}, "notes_on_the_results": {"notes": ["By Löwdin's projections, In1's p orbital along the axis of Vzz holds 0.52 electrons, and the two across it 0.53 each on average; In2's p orbital along the axis of Vzz holds 0.37 electrons, and the two across it 0.32 each on average. These counts move charge from anions to cations, so they compare only between sites with like neighbours, and to about 0.03 electron. In our tests an imbalance of under 0.2 electron followed the gradient poorly.", "The remaining notes are on the crystal's structure and ground state.", "In r²SCAN+rVV10, a gap as narrow as this crystal's is often half the real one, or less."]}, "run_times": {"this_property": ["r²SCAN+rVV10 single point with electric field gradients (8 atoms, 196 k-points): 15 s on 4 vCPUs (AMD EPYC).", "r²SCAN+rVV10 single point (8 atoms, 196 k-points): 20 s on 4 vCPUs (AMD EPYC).", "Together these used 2.3 vCPU-minutes."]}}